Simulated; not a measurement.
{"series": "the passivants of one N vacancy (at N133, a vacancy of N) in a stack of Si₃N₄ on the polar faces of Al₀.₂₅Ga₀.₇₅N, by the passivant", "what_changes": "the passivant", "about": "These values are gathered from the members' own records, and the series may have further members that aren't given here. A pair of members is compared in the methods that have both. The methods disagree on it if two put it in opposite orders, each by more than any stated margin, and it's otherwise too close to tell if one is within that margin. Signs are counted likewise. A percentage is null where the mean size is within the margin. Agreement between methods doesn't show that they're right.", "quantities": [{"quantity": "the binding energy against the free atoms or radicals, in eV, with the Fermi level at mid-gap in Al₀.₂₅Ga₀.₇₅N", "methods_and_checks": ["Plane-wave PAW DFT, with waves that fade out about a cutoff of 510 eV and end at 561, the one k-point (¼, ¼, ¼) and 0.01 eV of Gaussian smearing. The meta-GGA r²SCAN and the screened hybrid HSE06 each relaxed all the atoms, at a fixed lattice. The learned potential PET-MAD proposed the forms. Each defect is in its lowest held charge, and a group such as OH is whole unless a note says otherwise. A layer's band edges are calculated apart, in the same functional on a k-mesh, and lined up by the potential at its inner atoms. They are the bulk material's, and lack a thin layer's confinement, though a monolayer's are those of the lone sheet. A crystal's have r²SCAN's shift from spin–orbit coupling, which nothing else has, and a glass's lie in the tails of its bands. Against 10 measured activation energies of H₂'s reaction with dangling bonds and of the H's loss, with zero-point terms, HSE06 was 0.35 eV off on average (16% of their size). That missed our marks, but beat predicting no change between like cases. The others' mean misses were: HISS 0.36 eV (17%), r²SCAN 0.39 eV (18%). At the Si and Ge of a channel, its barriers counted from H₂ in the gas were on average 0.33 eV too low (21%), and its energies to free an H atom 0.48 eV too high (18%). Some of the measured barriers count from H₂ dissolved in the oxide, which could move that first error by 0.1 eV (6%) either way. Those are all in Si, SiGe, SiC or SiO₂, and no other material's, passivant's or step's energy was checked. r²SCAN's anharmonic X–H stretches were on average 2.6% from 12 measured ones, some of them on free surfaces. That failed our check, as it did no better between like cases than predicting no change. Against 10 measured levels of dangling bonds at Si and SiC under SiO₂, HSE06 was 0.58 eV off on average (28% of the gap). That failed our check, as it did no better between like cases than predicting no change. On Si its +1/0 levels were on average 0.31 eV too low (28%), and its 0/−1 levels 0.13 eV too high (12%). On SiC those of a C adatom over a second-layer C, which may not be the measured centre, were 2.01 eV too high (62%). On the hollow site, which was tried afterwards, its +1/0 level was 0.43 eV too low (13%), and its 0/−1 level 0.92 eV too high (28%). Against 46 measured levels of main-group defects in bulk crystals, placed in the middle of such stacks' channels, HSE06 gave a value for 43, and was 0.13 eV off on average (7% of the gap). That missed our marks, but beat predicting no change between like cases. Against 24 measured levels of transition metals placed likewise, HSE06 was 0.18 eV off on average (13% of the gap). That passed our check. Against 9 measured levels in insulators, which are less surely assigned, HSE06 gave a value for 7, and was 0.54 eV off on average (8% of the insulator's calculated gap), mostly too low. That missed our marks, but beat predicting no change between like cases. Against 36 measured valence offsets at insulators, HSE06 was 0.73 eV off on average (36% of their size), mostly too low. That missed our marks, but beat predicting no change between like cases. HSE06's isotropic hyperfine couplings were a median of 22% from 9 measured ones. That missed our marks, but beat predicting no change between like cases. For Si₃N₄ on the polar faces of Al₀.₂₅Ga₀.₇₅N, the HSE06 barrier for holes from Al₀.₂₅Ga₀.₇₅N into amorphous Si₃N₄, at its (0001) face, is 0.83 eV (19% of the latter layer's calculated gap) under one laboratory's measurement. For Si₃N₄ on the polar faces of Al₀.₂₅Ga₀.₇₅N, the HSE06 barrier for electrons from Al₀.₂₅Ga₀.₇₅N into amorphous Si₃N₄, at its (0001) face, is 0.70 eV (94%) over one laboratory's measurement. At the nitride's K centre (a dangling bond on Si with three N behind it), HSE06 had the neutral's spin on that Si, as measured, at 6 of 6 sites, and the measured negative U at 2 of 6 sites (with no value at 1). The mean of its two levels was 1.22 eV too low (27% of the gap). This is no independent check. "], "members": [{"member": "2 F", "note": "At mid-gap HSE06 has the charge +1 when bare, and +1 with the passivant.", "HSE06": 8.61, "HISS": 8.97, "r²SCAN": 9.26}, {"member": "2 H", "note": "At mid-gap HSE06 has the charge +1 when bare, and +3 with the passivant. In HSE06's charge +3 the passivant has left the vacancy's neighbours, and bonds only to N290 and N253. That charge's energies and levels are those of the open vacancy with the passivant beside it. In HSE06's charge +2 the passivant has left the vacancy's neighbours, and bonds only to N290 and N253. That charge's energies and levels are those of the open vacancy with the passivant beside it. ", "HSE06": 4.87, "HISS": 4.82, "r²SCAN": 4.58}, {"member": "Cl", "note": "At mid-gap HSE06 has the charge +1 when bare, and +2 with the passivant.", "HSE06": 2.21, "HISS": 2.48, "r²SCAN": 2.26}, {"member": "F", "note": "At mid-gap HSE06 has the charge +1 when bare, and +2 with the passivant.", "HSE06": 4.87, "HISS": 5.16, "r²SCAN": 5.01}, {"member": "H", "note": "At mid-gap HSE06 has the charge +1 when bare, and +2 with the passivant. In HSE06's charge +4 the passivant has left the vacancy's neighbours, and bonds only to N242. That charge's energies and levels are those of the open vacancy with the passivant beside it. In HSE06's charge +3 the passivant has left the vacancy's neighbours, and bonds only to N253. That charge's energies and levels are those of the open vacancy with the passivant beside it. In HSE06's charge +2 the passivant has left the vacancy's neighbours, and bonds only to N243. That charge's energies and levels are those of the open vacancy with the passivant beside it. In HSE06's charge +1 the passivant has left the vacancy's neighbours, and bonds only to N253. That charge's energies and levels are those of the open vacancy with the passivant beside it. With the passivant: In charge +3 the atoms ended in different forms in HSE06 and r²SCAN, so part of their difference is one of structure.", "HSE06": 2.75, "HISS": 2.74, "r²SCAN": 2.62}, {"member": "H and F", "note": "At mid-gap HSE06 has the charge +1 when bare, and +3 with the passivant.", "HSE06": 7.07, "HISS": 7.33, "r²SCAN": 7.07}, {"member": "O", "note": "At mid-gap HSE06 has the charge +1 when bare, and +1 with the passivant.", "HSE06": 7.77, "HISS": 8.06, "r²SCAN": 8.11}, {"member": "OH", "note": "At mid-gap HSE06 has the charge +1 when bare, and +2 with the passivant. In HSE06's charge +2 the group has come apart, as H294 has left it. In HSE06's charge +1 the group has come apart, as H294 has left it. In HSE06's charge 0 the group has come apart, as H294 has left it. With the passivant: In charge +1 the atoms ended in different forms in HSE06 and r²SCAN, so part of their difference is one of structure. With the passivant: In HSE06's charge +1 the H is still a proton, and the unpaired electron is centred on the stack's own Ga150. ", "HSE06": 5.95, "HISS": 6.29, "r²SCAN": 6.04}], "agreement": {"margin": 0.05, "all methods": {"on_each_member's_sign": {"agree": 8, "disagree": 0}, "on_each_pair's_order": {"agree": 27, "disagree": 0, "too_close_to_tell": 1}}, "HISS against HSE06": {"on_each_member's_sign": {"agree": 8, "disagree": 0}, "on_each_pair's_order": {"agree": 27, "disagree": 0, "too_close_to_tell": 1}, "mean_difference": 0.219, "mean_absolute_difference_as_percent_of_the_mean_size": 4.2, "mean_absolute_difference_in_changes_between_members_as_percent_of_their_mean_size": 6.1}, "r²SCAN against HSE06": {"on_each_member's_sign": {"agree": 8, "disagree": 0}, "on_each_pair's_order": {"agree": 27, "disagree": 0, "too_close_to_tell": 1}, "mean_difference": 0.106, "mean_absolute_difference_as_percent_of_the_mean_size": 3.8, "mean_absolute_difference_in_changes_between_members_as_percent_of_their_mean_size": 12.1}}}, {"quantity": "the energy that passivation takes up, in eV, with atoms exchanged with their elements and the Fermi level at mid-gap in Al₀.₂₅Ga₀.₇₅N", "methods_and_checks": ["Plane-wave PAW DFT, with waves that fade out about a cutoff of 510 eV and end at 561, the one k-point (¼, ¼, ¼) and 0.01 eV of Gaussian smearing. The meta-GGA r²SCAN and the screened hybrid HSE06 each relaxed all the atoms, at a fixed lattice. The learned potential PET-MAD proposed the forms. Each defect is in its lowest held charge, and a group such as OH is whole unless a note says otherwise. A layer's band edges are calculated apart, in the same functional on a k-mesh, and lined up by the potential at its inner atoms. They are the bulk material's, and lack a thin layer's confinement, though a monolayer's are those of the lone sheet. A crystal's have r²SCAN's shift from spin–orbit coupling, which nothing else has, and a glass's lie in the tails of its bands. Against 10 measured activation energies of H₂'s reaction with dangling bonds and of the H's loss, with zero-point terms, HSE06 was 0.35 eV off on average (16% of their size). That missed our marks, but beat predicting no change between like cases. The others' mean misses were: HISS 0.36 eV (17%), r²SCAN 0.39 eV (18%). At the Si and Ge of a channel, its barriers counted from H₂ in the gas were on average 0.33 eV too low (21%), and its energies to free an H atom 0.48 eV too high (18%). Some of the measured barriers count from H₂ dissolved in the oxide, which could move that first error by 0.1 eV (6%) either way. Those are all in Si, SiGe, SiC or SiO₂, and no other material's, passivant's or step's energy was checked. r²SCAN's anharmonic X–H stretches were on average 2.6% from 12 measured ones, some of them on free surfaces. That failed our check, as it did no better between like cases than predicting no change. Against 10 measured levels of dangling bonds at Si and SiC under SiO₂, HSE06 was 0.58 eV off on average (28% of the gap). That failed our check, as it did no better between like cases than predicting no change. On Si its +1/0 levels were on average 0.31 eV too low (28%), and its 0/−1 levels 0.13 eV too high (12%). On SiC those of a C adatom over a second-layer C, which may not be the measured centre, were 2.01 eV too high (62%). On the hollow site, which was tried afterwards, its +1/0 level was 0.43 eV too low (13%), and its 0/−1 level 0.92 eV too high (28%). Against 46 measured levels of main-group defects in bulk crystals, placed in the middle of such stacks' channels, HSE06 gave a value for 43, and was 0.13 eV off on average (7% of the gap). That missed our marks, but beat predicting no change between like cases. Against 24 measured levels of transition metals placed likewise, HSE06 was 0.18 eV off on average (13% of the gap). That passed our check. Against 9 measured levels in insulators, which are less surely assigned, HSE06 gave a value for 7, and was 0.54 eV off on average (8% of the insulator's calculated gap), mostly too low. That missed our marks, but beat predicting no change between like cases. Against 36 measured valence offsets at insulators, HSE06 was 0.73 eV off on average (36% of their size), mostly too low. That missed our marks, but beat predicting no change between like cases. HSE06's isotropic hyperfine couplings were a median of 22% from 9 measured ones. That missed our marks, but beat predicting no change between like cases. For Si₃N₄ on the polar faces of Al₀.₂₅Ga₀.₇₅N, the HSE06 barrier for holes from Al₀.₂₅Ga₀.₇₅N into amorphous Si₃N₄, at its (0001) face, is 0.83 eV (19% of the latter layer's calculated gap) under one laboratory's measurement. For Si₃N₄ on the polar faces of Al₀.₂₅Ga₀.₇₅N, the HSE06 barrier for electrons from Al₀.₂₅Ga₀.₇₅N into amorphous Si₃N₄, at its (0001) face, is 0.70 eV (94%) over one laboratory's measurement. At the nitride's K centre (a dangling bond on Si with three N behind it), HSE06 had the neutral's spin on that Si, as measured, at 6 of 6 sites, and the measured negative U at 2 of 6 sites (with no value at 1). The mean of its two levels was 1.22 eV too low (27% of the gap). This is no independent check. "], "members": [{"member": "2 F", "note": "At mid-gap HSE06 has the charge +1 when bare, and +1 with the passivant.", "HSE06": -7.06, "HISS": -7.68, "r²SCAN": -7.55}, {"member": "2 H", "note": "At mid-gap HSE06 has the charge +1 when bare, and +3 with the passivant. In HSE06's charge +3 the passivant has left the vacancy's neighbours, and bonds only to N290 and N253. That charge's energies and levels are those of the open vacancy with the passivant beside it. In HSE06's charge +2 the passivant has left the vacancy's neighbours, and bonds only to N290 and N253. That charge's energies and levels are those of the open vacancy with the passivant beside it. ", "HSE06": -0.34, "HISS": -0.3, "r²SCAN": 0.08}, {"member": "Cl", "note": "At mid-gap HSE06 has the charge +1 when bare, and +2 with the passivant.", "HSE06": -0.91, "HISS": -1.27, "r²SCAN": -0.96}, {"member": "F", "note": "At mid-gap HSE06 has the charge +1 when bare, and +2 with the passivant.", "HSE06": -4.09, "HISS": -4.52}, {"member": "H", "note": "At mid-gap HSE06 has the charge +1 when bare, and +2 with the passivant. In HSE06's charge +4 the passivant has left the vacancy's neighbours, and bonds only to N242. That charge's energies and levels are those of the open vacancy with the passivant beside it. In HSE06's charge +3 the passivant has left the vacancy's neighbours, and bonds only to N253. That charge's energies and levels are those of the open vacancy with the passivant beside it. In HSE06's charge +2 the passivant has left the vacancy's neighbours, and bonds only to N243. That charge's energies and levels are those of the open vacancy with the passivant beside it. In HSE06's charge +1 the passivant has left the vacancy's neighbours, and bonds only to N253. That charge's energies and levels are those of the open vacancy with the passivant beside it. With the passivant: In charge +3 the atoms ended in different forms in HSE06 and r²SCAN, so part of their difference is one of structure.", "HSE06": -0.49, "HISS": -0.48, "r²SCAN": -0.28}, {"member": "H and F", "note": "At mid-gap HSE06 has the charge +1 when bare, and +3 with the passivant.", "HSE06": -4.02, "HISS": -4.42, "r²SCAN": -3.88}, {"member": "O", "note": "At mid-gap HSE06 has the charge +1 when bare, and +1 with the passivant.", "HSE06": -5.05, "HISS": -5.53, "r²SCAN": -5.28}, {"member": "OH", "note": "At mid-gap HSE06 has the charge +1 when bare, and +2 with the passivant. In HSE06's charge +2 the group has come apart, as H294 has left it. In HSE06's charge +1 the group has come apart, as H294 has left it. In HSE06's charge 0 the group has come apart, as H294 has left it. With the passivant: In charge +1 the atoms ended in different forms in HSE06 and r²SCAN, so part of their difference is one of structure. With the passivant: In HSE06's charge +1 the H is still a proton, and the unpaired electron is centred on the stack's own Ga150. ", "HSE06": -5.56, "HISS": -6.06, "r²SCAN": -5.59}]}, {"quantity": "the level +1/0 with the passivant, in eV over the valence edge of Al₀.₂₅Ga₀.₇₅N"}, {"quantity": "the level +1/−1 with the passivant, in eV over the valence edge of Al₀.₂₅Ga₀.₇₅N"}, {"quantity": "the level 0/−1 with the passivant, in eV over the valence edge of Al₀.₂₅Ga₀.₇₅N"}, {"quantity": "the level +3/+2 with the passivant, in eV over the valence edge of Al₀.₂₅Ga₀.₇₅N"}, {"quantity": "the level +3/+1 with the passivant, in eV over the valence edge of Al₀.₂₅Ga₀.₇₅N"}, {"quantity": "the level +2/+1 with the passivant, in eV over the valence edge of Al₀.₂₅Ga₀.₇₅N"}, {"quantity": "the level +2/0 with the passivant, in eV over the valence edge of Al₀.₂₅Ga₀.₇₅N"}]}